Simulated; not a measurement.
{"formula": "Ca8In2SiN4", "space_group": "Ibam", "property": "spin–orbit splittings at the band edges", "method": {"name": "r²SCAN with spin–orbit coupling", "program": "dft", "known_error": "In our tests on 11 semiconductors with no atom heavier than tellurium, r²SCAN's split-off energies were typically 5% under the measured ones (in Carrier and Wei, arXiv:cond-mat/0403409), while its gaps are usually too narrow, and its spin splittings have had only one test against measurement (Sakano et al., arXiv:1205.3005)."}, "notes": ["The bands, and so the gap, were made self-consistent with spin–orbit coupling, with no atom moved.", "The crystal has an inversion, which with time reversal keeps every level twofold, so no band's spins are split.", "Coordinates of k are in the reciprocal axes of the conventional cell."], "caution": "The crystal's structure or ground state is in some doubt; see the notes after the results.", "structure": {"cell": {"a": 9.662, "b": 12.889, "c": 10.876}, "sites": [["Ca", "8f", 0.3051, 0, 0.25], ["Ca", "8g", 0, 0.2275, 0.25], ["Ca", "8j", 0.1073, 0.0759, 0], ["Ca", "8j", 0.2167, 0.8316, 0], ["In", "8j", 0.0493, 0.6143, 0], ["Si", "4a", 0, 0, 0.25], ["N", "16k", 0.1017, 0.0765, 0.3482]], "relaxed_in": "r²SCAN", "starting_structure": "a calculated one from the Open Quantum Materials Database"}, "values": {"r²SCAN_gap_without_the_coupling_eV": 0.28, "r²SCAN_gap_with_the_coupling_eV": 0.26, "valence_top_at": "zone-boundary point k = (0, 1, 0)", "conduction_bottom_at": "near k = (0, 0.54, 0)", "valence_spin_splitting_meV": 0, "valence_spin_splitting_coefficient_α_eV_Å": 0, "conduction_spin_splitting_meV": 0, "conduction_spin_splitting_coefficient_α_eV_Å": 0}, "ground_state": {"method": "r²SCAN", "program": "dft", "energy_above_hull_meV_per_atom": 0, "magnetic_order": "none"}, "notes_on_the_results": {"notes": ["Without the coupling, neither edge is a threefold level that lies clear of the other bands, so no split-off energy is given.", "The remaining notes are on the crystal's structure and ground state.", "In r²SCAN, a gap as narrow as this crystal's is often half the real one, or less."]}, "run_times": {"this_property": ["r²SCAN+SOC single point with band energies (30 atoms, 3×3×3 k-mesh, with a search for the band edges over many further k-points): 61 s on 16 vCPUs (Intel Xeon)."]}}